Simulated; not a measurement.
{"formula": "YCrFeSi2", "space_group": "I-4m2", "property": "magnetocrystalline anisotropy and orbital moments", "method": {"name": "r²SCAN with spin–orbit coupling, in the projected form, by second variation, summed by tetrahedra", "program": "dft", "known_error": "On 20 ferromagnetic metals in our tests, given their measured structures and orders, it had the measured easy direction for 16 and the anisotropy constant within a factor of two for 10, but another order can reverse its sign. r²SCAN has no unique form for spins that can tilt. On 60 random magnets with small cells, in the DFT code but with smearing, older PAW data and coarser k-meshes, the spin–orbit part in its multicollinear form, which we trust less, differed from the projected form's by a median of 21%, and had the other sign for 6. In the projected form, second variation came within 10% of self-consistent runs for 56 of the 58 of those that had both."}, "notes": ["In the calculated order, spins are parallel out to 3.90 Å, and opposed in all of the Cr–Fe pairs at 5.20 Å and in none of the Cr–Cr pairs at 5.52 Å. The real crystal's pattern can be another.", "The anisotropy is for 0 K, and includes the dipolar energy. We haven't tested the orbital moments against measurements.", "The remaining notes are on the crystal's structure and ground state.", "r²SCAN puts the magnetic metals Cr, Fe and Co too low in energy beside many of their compounds, so one that has been made can seem unstable, most of all where that element is among its competing phases.", "r²SCAN can give a metal moments that are too large, or that the real one lacks, and can choose the wrong order."], "caution": "The crystal's structure or ground state is in some doubt; see the notes after the results.", "values": {"anisotropy_constant_MJ_per_m3": 0.93, "anisotropy_energy_meV_per_magnetic_atom": 0.23, "easy_axis": "c", "direction_is_clear_of_the_k_point_error": true, "orbital_moments_μB": {"spins along c": {"Cr": -0.001, "Fe": 0.053}, "spins along a": {"Cr": -0.003, "Fe": 0.053}}}, "structure": {"cell": {"a": 3.902, "c": 10.409}, "sites": [["Y", "2a", 0, 0, 0], ["Cr", "2c", 0, 0.5, 0.25], ["Fe", "2d", 0, 0.5, 0.75], ["Si", "4e", 0, 0, 0.3818]], "relaxed_in": "r²SCAN", "starting_structure": "a calculated one from the Alexandria database"}, "ground_state": {"method": "r²SCAN", "program": "dft", "energy_above_hull_meV_per_atom": 30, "magnetic_order": "antiferromagnetic"}, "notes_on_the_results": {"notes": ["Spin–orbit coupling is added to the collinear state by second variation. In r²SCAN the spin moments within atomic spheres are Cr ±2.15, Fe ±2.00, Si ±0.08 μB. The magnetic atoms are taken to be those of Cr and Fe.", "The easy axis is c. Spins at right angles to it, along a, cost 0.230 meV per magnetic atom more, so K = 0.93 MJ/m³, to within about 0.01 from the k-points and how they are summed.", "In meV per magnetic atom, the energy along a less that along c is made of +0.307 from spin–orbit coupling in second variation with smearing, +0.001 from removing the smearing and −0.078 from the dipolar fields between the atoms (without a sample's shape). Half the change in each element's spin–orbit energy is Y +0.019, Cr +0.090, Fe +0.195, Si +0.000. That splits what two elements cause together equally between them, and would add up to the first part if second order were exact.", "Orbital moments are means over a site's atoms, projected on orthogonalised (Löwdin) atomic orbitals, in second variation, and positive where parallel to the atom's spin.", "The dipolar part is summed over the spin density of the run without spin–orbit coupling. It leaves out each atom's field on itself, taking an atom to be all the points that lie nearest to it. With touching spheres as the atoms, it would be −0.076 meV per magnetic atom, in place of −0.078.", "In its projected form, r²SCAN sees the spin density only along the direction that is being tested, so a tilt of the spins away from that direction has no exchange field.", "The finest k-mesh has 1,024 points. The directions' energies are summed on it by tetrahedra, which have no smearing but converge more slowly with the k-mesh. The density, the spin and orbital moments and the elements' shares have a Gaussian smearing of 0.1 eV. The PAW data and the cutoff, of 561 eV, are the defaults of the DFT code.", "The remaining notes are on the crystal's structure and ground state.", "Another structure of this formula, one from our own calculations in space group P4/nmm, lies 10 meV per atom below the crystal."]}, "run_times": {"this_property": ["r²SCAN single point (20 atoms, 128 k-points, spin-polarised): 2.8 min on 8 vCPUs (Intel Xeon).", "NumPy and SciPy, dipolar sum over the spin density: 19 s on 8 vCPUs (Intel Xeon).", "r²SCAN single point with force-theorem magnetic anisotropy, continued from the converged state, 2 runs (20 atoms, 128 k-points, spin-polarised): 1.8 min and 7.2 min (1,024-point k-mesh for the non-self-consistent bands) on 8 vCPUs (Intel Xeon).", "Together these used 97 vCPU-minutes."]}}